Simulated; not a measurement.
{"formula": "Pd3Zn3Si", "space_group": "R-3m", "property": "relaxed structure and formation energy", "method": {"name": "r²SCAN", "program": "dft", "known_error": "On alloys and other crystals with few anions or none in our tests, it missed measured formation enthalpies by 0.05 eV per atom and volumes by 1.5% on average. Its competing phases and elements may have used any of our builds. Put on one zero, their energies agreed within 0.13 meV per atom in nine of ten, but about one magnetic run in fifty ended in another state."}, "notes": ["A learned potential took the relaxation's first steps, and DFT finished it. No distortion of lower symmetry was looked for, except any that an order of spins or orbitals brings, so the crystal may be unstable against one.", "The hull is built from a list of measured and predicted phases of these elements, in the same method. Most of those were relaxed by a learned potential and then loosely by DFT, which in a few left the potential's cell as it was.", "In our tests the cohesive energies of 22 transition metals missed by 0.4 eV per atom on average, and a compound carries its elements' errors in proportion.", "The states at the Fermi level are averaged over about 0.1 eV.", "The formation energy is relative to fcc Pd (ferromagnetic in r²SCAN, unlike the real metal; the moments lower that metal by about 10 meV per Pd atom), hcp Zn and diamond Si.", "Our list of phases has no other structure of this formula, so none was compared."], "structure": {"cell": {"a": 8.342, "c": 5.278}, "sites": [["Pd", "9d", 0.5, 0, 0.5], ["Zn", "9e", 0.5, 0, 0], ["Si", "3a", 0, 0, 0]], "relaxed_in": "r²SCAN", "before_relaxation": {"source": "a calculated one from the Alexandria database", "space_group": "R-3m", "cell": {"a": 8.435, "c": 5.342}, "sites": [["Pd", "9d", 0.5, 0, 0.5], ["Zn", "9e", 0.5, 0, 0], ["Si", "3a", 0, 0, 0]]}}, "values": {"formation_energy_eV_per_atom": -0.41, "energy_above_hull_meV_per_atom": 101, "cohesive_energy_eV_per_atom": 3.46, "band_gap_eV": 0.0, "states_at_fermi_level_per_eV_per_atom": 0.32, "unenhanced_sommerfeld_coefficient_mJ_per_K2_per_mol_of_atoms": 0.75, "density_g_per_cm3": 8.51, "volume_Å3_per_atom": 15.15, "magnetic_order": "none", "dimensions_of_bonding": 3, "is_polar": false, "nearest_neighbours_Å": {"Pd–Si": 2.56, "Pd–Zn": 2.56}, "neighbours": {"Pd": "6 Zn (4 at 2.56 and 2 at 2.64 Å), 2 Si at 2.56 Å and 4 Pd at 2.98 Å [distorted cuboctahedron]", "Zn": "6 Pd (4 at 2.56 and 2 at 2.64 Å), 4 Zn at 2.98 Å and 2 Si at 2.98 Å", "Si": "6 Pd at 2.56 Å and 6 Zn at 2.98 Å"}, "lowest_mixture_of_other_formulas": [{"formula": "PdZn", "space_group": "P4/mmm", "share_of_atoms": 0.857, "formation_energy_eV_per_atom": -0.596, "structure_is_from": "the Materials Project"}, {"formula": "Si", "share_of_atoms": 0.143}], "energy_above_that_mixture_meV_per_atom": 101}, "notes_on_the_results": {"notes": ["No lower state came from starting with parallel spins."]}, "run_times": {"relaxation_and_ground_state": ["The learned potential PET-MAD, first guess at the structure, which DFT may not use (7 atoms): 10 s on 4 vCPUs (AMD EPYC).", "r²SCAN single point, 5 runs (7 atoms): from 7 s (7×7×7 k-mesh, spin-polarised, light settings) to 17 s (10×10×10 k-mesh) on 4 vCPUs, summing to 59 s.", "r²SCAN relaxation (7 atoms, 448 k-points, 5 steps): 17 s on 4 vCPUs (Intel Xeon).", "r²SCAN relaxation (7 atoms, 10×10×10 k-mesh, 4 steps): 10 s on 16 vCPUs (Intel Xeon).", "r²SCAN single point with band energies (7 atoms, 8×8×8 k-mesh, bands at 249 k-points): 21 s on 4 vCPUs (Intel Xeon).", "Together these used 9.8 vCPU-minutes."]}}